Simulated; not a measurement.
{"formula": "K3Cr11S18", "space_group": "C2/m", "property": "infrared spectrum", "method": {"name": "r²SCAN, from the harmonic vibrations at Γ and the Born charges, with those charges from Berry phases, and with the electronic permittivity in PBEsol+U (U = 2.8 eV on Cr)", "program": "dft", "known_error": "In our tests of r²SCAN on 200 measured infrared and Raman lines of 41 crystals, half of the frequencies were within 1.6% and nine in ten within 7%, soft ones worst, but no intensity was compared with a measurement; none of those tests was on a magnet."}, "notes": ["By symmetry, the optical modes are 30Ag + 15Bg, seen in Raman spectra alone; and 16Au + 32Bu, seen in infrared spectra alone.", "Only a few kinds of bond are examined in naming a mode's motion, so it may also stretch others.", "The lines are at their harmonic, transverse frequencies. Stability away from Γ wasn't calculated. Intensities are areas, averaged over directions and for a mole of the formula as it's written. A relative one has the largest as 100, and is null where symmetry forbids the line. Brackets give the direction of the field that is absorbed. Only the main shares of the kinetic energy are given.", "The remaining notes are on the crystal's structure and ground state.", "r²SCAN can choose the wrong magnetic order, or give one to a crystal that really has none."], "caution": "Some of these results are doubtful; see the notes after them.", "values": {"infrared_active_lines": 48, "strongest_line_cm-1": 305, "its_intensity_km_per_mol": 915, "total_intensity_km_per_mol": 9906, "highest_polar_longitudinal_frequency_cm-1": 398, "lines": [{"frequency_cm-1": 43, "symmetry": "Ag", "relative_intensity": null, "raman_active": true, "kinetic_energy": "S 50%, Cr 49%"}, {"frequency_cm-1": 52, "symmetry": "Bg", "relative_intensity": null, "raman_active": true, "kinetic_energy": "Cr 50%, S 47%"}, {"frequency_cm-1": 66, "symmetry": "Au (∥ b)", "relative_intensity": 2, "raman_active": false, "kinetic_energy": "K 85%"}, {"frequency_cm-1": 66, "symmetry": "Bu (⊥ b)", "relative_intensity": 2, "raman_active": false, "kinetic_energy": "K 38%, S 32%, Cr 30%"}, {"frequency_cm-1": 71, "symmetry": "Bu (⊥ b)", "relative_intensity": 9, "raman_active": false, "kinetic_energy": "K 77%"}, {"frequency_cm-1": 76, "symmetry": "Au (∥ b)", "relative_intensity": 2, "raman_active": false, "kinetic_energy": "K 45%, Cr 28%, S 26%"}, {"frequency_cm-1": 80, "symmetry": "Bu (⊥ b)", "relative_intensity": 3, "raman_active": false, "kinetic_energy": "K 43%, S 30%, Cr 27%"}, {"frequency_cm-1": 88, "symmetry": "Ag", "relative_intensity": null, "raman_active": true, "kinetic_energy": "S 45%, Cr 43%"}, {"frequency_cm-1": 88, "symmetry": "Bg", "relative_intensity": null, "raman_active": true, "kinetic_energy": "K 92%"}, {"frequency_cm-1": 89, "symmetry": "Bu (⊥ b)", "relative_intensity": 8, "raman_active": false, "kinetic_energy": "K 68%, Cr 17%, S 15%"}, {"frequency_cm-1": 98, "symmetry": "Au (∥ b)", "relative_intensity": 3, "raman_active": false, "kinetic_energy": "K 56%, Cr 25%, S 19%"}, {"frequency_cm-1": 99, "symmetry": "Ag", "relative_intensity": null, "raman_active": true, "kinetic_energy": "Cr 41%, S 37%, K 22%"}, {"frequency_cm-1": 100, "symmetry": "Bu (⊥ b)", "relative_intensity": 1, "raman_active": false, "kinetic_energy": "Cr 44%, S 43%"}, {"frequency_cm-1": 107, "symmetry": "Ag", "relative_intensity": null, "raman_active": true, "kinetic_energy": "K 60%, S 21%, Cr 20%"}, {"frequency_cm-1": 107, "symmetry": "Bu (⊥ b)", "relative_intensity": 6, "raman_active": false, "kinetic_energy": "K 58%, S 22%, Cr 20%"}, {"frequency_cm-1": 107, "symmetry": "Bg", "relative_intensity": null, "raman_active": true, "kinetic_energy": "Cr 56%, S 40%"}, {"frequency_cm-1": 108, "symmetry": "Au (∥ b)", "relative_intensity": 1, "raman_active": false, "kinetic_energy": "Cr 58%, S 41%"}, {"frequency_cm-1": 113, "symmetry": "Ag", "relative_intensity": null, "raman_active": true, "kinetic_energy": "K 58%, Cr 21%, S 21%"}, {"frequency_cm-1": 116, "symmetry": "Bg", "relative_intensity": null, "raman_active": true, "kinetic_energy": "Cr 60%, S 39%"}, {"frequency_cm-1": 125, "symmetry": "Bu (⊥ b)", "relative_intensity": 9, "raman_active": false, "kinetic_energy": "K 54%, S 25%, Cr 21%"}, {"frequency_cm-1": 127, "symmetry": "Ag", "relative_intensity": null, "raman_active": true, "kinetic_energy": "Cr 34%, K 34%, S 32%"}, {"frequency_cm-1": 132, "symmetry": "Au (∥ b)", "relative_intensity": 3, "raman_active": false, "kinetic_energy": "Cr 55%, S 43%"}, {"frequency_cm-1": 147, "symmetry": "Bu (⊥ b)", "relative_intensity": 5, "raman_active": false, "kinetic_energy": "Cr 52%, S 39%"}, {"frequency_cm-1": 150, "symmetry": "Ag", "relative_intensity": null, "raman_active": true, "kinetic_energy": "Cr 49%, S 45%"}, {"frequency_cm-1": 152, "symmetry": "Au (∥ b)", "relative_intensity": 0, "raman_active": false, "kinetic_energy": "Cr 62%, S 38%"}, {"frequency_cm-1": 155, "symmetry": "Bg", "relative_intensity": null, "raman_active": true, "kinetic_energy": "Cr 64%, S 36%"}, {"frequency_cm-1": 155, "symmetry": "Ag", "relative_intensity": null, "raman_active": true, "kinetic_energy": "Cr 57%, S 42%"}, {"frequency_cm-1": 155, "symmetry": "Bu (⊥ b)", "relative_intensity": 20, "raman_active": false, "kinetic_energy": "Cr 46%, S 41%"}, {"frequency_cm-1": 160, "symmetry": "Bg", "relative_intensity": null, "raman_active": true, "kinetic_energy": "Cr 64%, S 35%"}, {"frequency_cm-1": 162, "symmetry": "Ag", "relative_intensity": null, "raman_active": true, "kinetic_energy": "Cr 58%, S 39%"}, {"frequency_cm-1": 163, "symmetry": "Bu (⊥ b)", "relative_intensity": 4, "raman_active": false, "kinetic_energy": "Cr 58%, S 39%"}, {"frequency_cm-1": 164, "symmetry": "Au (∥ b)", "relative_intensity": 0, "raman_active": false, "kinetic_energy": "Cr 67%, S 33%"}, {"frequency_cm-1": 190, "symmetry": "Bu (⊥ b)", "relative_intensity": 1, "raman_active": false, "kinetic_energy": "Cr 66%, S 33%"}, {"frequency_cm-1": 192, "symmetry": "Ag", "relative_intensity": null, "raman_active": true, "kinetic_energy": "Cr 63%, S 37%"}, {"frequency_cm-1": 206, "symmetry": "Bu (⊥ b)", "relative_intensity": 3, "raman_active": false, "kinetic_energy": "S 50%, Cr 49%"}, {"frequency_cm-1": 211, "symmetry": "Ag", "relative_intensity": null, "raman_active": true, "kinetic_energy": "S 58%, Cr 41%"}, {"frequency_cm-1": 212, "symmetry": "Bu (⊥ b)", "relative_intensity": 5, "raman_active": false, "kinetic_energy": "S 58%, Cr 41%"}, {"frequency_cm-1": 223, "symmetry": "Ag", "relative_intensity": null, "raman_active": true, "kinetic_energy": "S 68%, Cr 31%"}, {"frequency_cm-1": 234, "symmetry": "Bu (⊥ b)", "relative_intensity": 8, "raman_active": false, "kinetic_energy": "Cr 50%, S 50%"}, {"frequency_cm-1": 242, "symmetry": "Ag", "relative_intensity": null, "raman_active": true, "kinetic_energy": "S 85%, Cr 15%", "motion": "stretches Cr–S"}, {"frequency_cm-1": 250, "symmetry": "Bg", "relative_intensity": null, "raman_active": true, "kinetic_energy": "S 97%", "motion": "stretches Cr–S"}, {"frequency_cm-1": 254, "symmetry": "Au (∥ b)", "relative_intensity": 42, "raman_active": false, "kinetic_energy": "S 94%", "motion": "stretches Cr–S"}, {"frequency_cm-1": 254, "symmetry": "Bu (⊥ b)", "relative_intensity": 10, "raman_active": false, "kinetic_energy": "S 81%, Cr 19%"}, {"frequency_cm-1": 256, "symmetry": "Bu (⊥ b)", "relative_intensity": 29, "raman_active": false, "kinetic_energy": "S 72%, Cr 28%", "motion": "stretches Cr–S"}, {"frequency_cm-1": 259, "symmetry": "Ag", "relative_intensity": null, "raman_active": true, "kinetic_energy": "S 67%, Cr 32%"}, {"frequency_cm-1": 259, "symmetry": "Au (∥ b)", "relative_intensity": 28, "raman_active": false, "kinetic_energy": "S 98%", "motion": "stretches Cr–S"}, {"frequency_cm-1": 261, "symmetry": "Bg", "relative_intensity": null, "raman_active": true, "kinetic_energy": "S 98%", "motion": "stretches Cr–S"}, {"frequency_cm-1": 261, "symmetry": "Bg", "relative_intensity": null, "raman_active": true, "kinetic_energy": "S 98%", "motion": "stretches Cr–S"}, {"frequency_cm-1": 265, "symmetry": "Ag", "relative_intensity": null, "raman_active": true, "kinetic_energy": "S 67%, Cr 33%"}, {"frequency_cm-1": 267, "symmetry": "Bu (⊥ b)", "relative_intensity": 5, "raman_active": false, "kinetic_energy": "S 69%, Cr 30%"}, {"frequency_cm-1": 278, "symmetry": "Ag", "relative_intensity": null, "raman_active": true, "kinetic_energy": "S 84%, Cr 15%", "motion": "stretches Cr–S"}, {"frequency_cm-1": 280, "symmetry": "Bg", "relative_intensity": null, "raman_active": true, "kinetic_energy": "S 95%"}, {"frequency_cm-1": 280, "symmetry": "Au (∥ b)", "relative_intensity": 17, "raman_active": false, "kinetic_energy": "S 94%"}, {"frequency_cm-1": 283, "symmetry": "Bu (⊥ b)", "relative_intensity": 0, "raman_active": false, "kinetic_energy": "S 82%, Cr 17%", "motion": "stretches Cr–S"}, {"frequency_cm-1": 284, "symmetry": "Ag", "relative_intensity": null, "raman_active": true, "kinetic_energy": "S 82%, Cr 18%", "motion": "stretches Cr–S"}, {"frequency_cm-1": 285, "symmetry": "Au (∥ b)", "relative_intensity": 14, "raman_active": false, "kinetic_energy": "S 68%, Cr 32%", "motion": "stretches Cr–S"}, {"frequency_cm-1": 287, "symmetry": "Bu (⊥ b)", "relative_intensity": 25, "raman_active": false, "kinetic_energy": "S 61%, Cr 38%", "motion": "stretches Cr–S"}, {"frequency_cm-1": 288, "symmetry": "Bg", "relative_intensity": null, "raman_active": true, "kinetic_energy": "S 66%, Cr 34%", "motion": "stretches Cr–S"}, {"frequency_cm-1": 296, "symmetry": "Au (∥ b)", "relative_intensity": 27, "raman_active": false, "kinetic_energy": "S 63%, Cr 37%", "motion": "stretches Cr–S"}, {"frequency_cm-1": 297, "symmetry": "Bg", "relative_intensity": null, "raman_active": true, "kinetic_energy": "S 62%, Cr 38%", "motion": "stretches Cr–S"}, {"frequency_cm-1": 299, "symmetry": "Ag", "relative_intensity": null, "raman_active": true, "kinetic_energy": "S 93%"}, {"frequency_cm-1": 301, "symmetry": "Bu (⊥ b)", "relative_intensity": 12, "raman_active": false, "kinetic_energy": "S 87%"}, {"frequency_cm-1": 303, "symmetry": "Ag", "relative_intensity": null, "raman_active": true, "kinetic_energy": "S 85%"}, {"frequency_cm-1": 305, "symmetry": "Bg", "relative_intensity": null, "raman_active": true, "kinetic_energy": "S 68%, Cr 32%", "motion": "stretches Cr–S"}, {"frequency_cm-1": 305, "symmetry": "Au (∥ b)", "relative_intensity": 100, "raman_active": false, "kinetic_energy": "S 51%, Cr 48%", "motion": "stretches Cr–S"}, {"frequency_cm-1": 306, "symmetry": "Ag", "relative_intensity": null, "raman_active": true, "kinetic_energy": "S 67%, Cr 33%", "motion": "stretches Cr–S"}, {"frequency_cm-1": 306, "symmetry": "Au (∥ b)", "relative_intensity": 28, "raman_active": false, "kinetic_energy": "S 65%, Cr 35%", "motion": "stretches Cr–S"}, {"frequency_cm-1": 306, "symmetry": "Bu (⊥ b)", "relative_intensity": 20, "raman_active": false, "kinetic_energy": "S 75%, Cr 25%", "motion": "stretches Cr–S"}, {"frequency_cm-1": 312, "symmetry": "Au (∥ b)", "relative_intensity": 94, "raman_active": false, "kinetic_energy": "S 60%, Cr 40%", "motion": "stretches Cr–S"}, {"frequency_cm-1": 314, "symmetry": "Bg", "relative_intensity": null, "raman_active": true, "kinetic_energy": "S 60%, Cr 39%", "motion": "stretches Cr–S"}, {"frequency_cm-1": 320, "symmetry": "Bu (⊥ b)", "relative_intensity": 48, "raman_active": false, "kinetic_energy": "S 69%, Cr 31%", "motion": "stretches Cr–S"}, {"frequency_cm-1": 322, "symmetry": "Ag", "relative_intensity": null, "raman_active": true, "kinetic_energy": "S 73%, Cr 27%", "motion": "stretches Cr–S"}, {"frequency_cm-1": 324, "symmetry": "Bu (⊥ b)", "relative_intensity": 16, "raman_active": false, "kinetic_energy": "S 73%, Cr 27%", "motion": "stretches Cr–S"}, {"frequency_cm-1": 327, "symmetry": "Bu (⊥ b)", "relative_intensity": 94, "raman_active": false, "kinetic_energy": "S 65%, Cr 35%", "motion": "stretches Cr–S"}, {"frequency_cm-1": 328, "symmetry": "Ag", "relative_intensity": null, "raman_active": true, "kinetic_energy": "S 70%, Cr 30%", "motion": "stretches Cr–S"}, {"frequency_cm-1": 330, "symmetry": "Ag", "relative_intensity": null, "raman_active": true, "kinetic_energy": "S 67%, Cr 33%", "motion": "stretches Cr–S"}, {"frequency_cm-1": 338, "symmetry": "Bu (⊥ b)", "relative_intensity": 23, "raman_active": false, "kinetic_energy": "S 65%, Cr 35%", "motion": "stretches Cr–S"}, {"frequency_cm-1": 339, "symmetry": "Ag", "relative_intensity": null, "raman_active": true, "kinetic_energy": "S 68%, Cr 32%", "motion": "stretches Cr–S"}, {"frequency_cm-1": 340, "symmetry": "Bu (⊥ b)", "relative_intensity": 13, "raman_active": false, "kinetic_energy": "S 57%, Cr 43%", "motion": "stretches Cr–S"}, {"frequency_cm-1": 341, "symmetry": "Ag", "relative_intensity": null, "raman_active": true, "kinetic_energy": "S 73%, Cr 27%", "motion": "stretches Cr–S"}, {"frequency_cm-1": 345, "symmetry": "Bu (⊥ b)", "relative_intensity": 56, "raman_active": false, "kinetic_energy": "S 56%, Cr 44%", "motion": "stretches Cr–S"}, {"frequency_cm-1": 349, "symmetry": "Ag", "relative_intensity": null, "raman_active": true, "kinetic_energy": "S 65%, Cr 35%", "motion": "stretches Cr–S"}, {"frequency_cm-1": 352, "symmetry": "Ag", "relative_intensity": null, "raman_active": true, "kinetic_energy": "S 61%, Cr 39%", "motion": "stretches Cr–S"}, {"frequency_cm-1": 352, "symmetry": "Bu (⊥ b)", "relative_intensity": 99, "raman_active": false, "kinetic_energy": "S 52%, Cr 48%", "motion": "stretches Cr–S"}, {"frequency_cm-1": 353, "symmetry": "Bg", "relative_intensity": null, "raman_active": true, "kinetic_energy": "S 53%, Cr 47%", "motion": "stretches Cr–S"}, {"frequency_cm-1": 353, "symmetry": "Au (∥ b)", "relative_intensity": 97, "raman_active": false, "kinetic_energy": "S 53%, Cr 47%", "motion": "stretches Cr–S"}, {"frequency_cm-1": 356, "symmetry": "Bu (⊥ b)", "relative_intensity": 24, "raman_active": false, "kinetic_energy": "S 62%, Cr 38%", "motion": "stretches Cr–S"}, {"frequency_cm-1": 363, "symmetry": "Ag", "relative_intensity": null, "raman_active": true, "kinetic_energy": "S 58%, Cr 42%", "motion": "stretches Cr–S"}, {"frequency_cm-1": 368, "symmetry": "Bu (⊥ b)", "relative_intensity": 24, "raman_active": false, "kinetic_energy": "S 55%, Cr 45%", "motion": "stretches Cr–S"}, {"frequency_cm-1": 375, "symmetry": "Ag", "relative_intensity": null, "raman_active": true, "kinetic_energy": "S 65%, Cr 35%", "motion": "stretches Cr–S"}, {"frequency_cm-1": 377, "symmetry": "Bu (⊥ b)", "relative_intensity": 9, "raman_active": false, "kinetic_energy": "S 65%, Cr 35%", "motion": "stretches Cr–S"}, {"frequency_cm-1": 388, "symmetry": "Ag", "relative_intensity": null, "raman_active": true, "kinetic_energy": "S 76%, Cr 24%", "motion": "stretches Cr–S"}, {"frequency_cm-1": 389, "symmetry": "Bu (⊥ b)", "relative_intensity": 33, "raman_active": false, "kinetic_energy": "S 73%, Cr 27%", "motion": "stretches Cr–S"}]}, "structure": {"cell": {"a": 21.28, "b": 3.508, "c": 16.439, "beta": 99.82}, "sites": [["K", "2a", 0, 0, 0], ["K", "4i", 0.3046, 0, 0.4074], ["Cr", "2d", 0, 0.5, 0.5], ["Cr", "4i", 0.0308, 0, 0.7527], ["Cr", "4i", 0.0899, 0, 0.3663], ["Cr", "4i", 0.2079, 0, 0.0713], ["Cr", "4i", 0.3328, 0, 0.1792], ["Cr", "4i", 0.3488, 0, 0.7761], ["S", "4i", 0.076, 0, 0.2178], ["S", "4i", 0.0787, 0, 0.5075], ["S", "4i", 0.1357, 0, 0.7266], ["S", "4i", 0.2064, 0, 0.9241], ["S", "4i", 0.2267, 0, 0.2183], ["S", "4i", 0.3327, 0, 0.6239], ["S", "4i", 0.3657, 0, 0.9259], ["S", "4i", 0.4379, 0, 0.1512], ["S", "4i", 0.4955, 0, 0.6469]], "relaxed_in": "r²SCAN", "starting_structure": "a calculated one from the Materials Project"}, "ground_state": {"method": "r²SCAN", "program": "dft", "energy_above_hull_meV_per_atom": 0, "magnetic_order": "antiferromagnetic"}, "notes_on_the_results": {"notes": ["HSE06 gave no electronic permittivity. One of its runs stopped before its end. So PBEsol stood in for HSE06, with a U of 2.8 eV on Cr. In our tests PBEsol+U's value was 8 to 34% above HSE06's in seven magnets, and 81% in one with a narrow gap, so it doesn't compare well with another crystal's in HSE06.", "The second strongest line, at 352 cm⁻¹, is 99% as strong as the strongest, so a small error could make them change places.", "The Born charges, as means over directions and each element's atoms, are 1.47 for K, 2.37 for Cr and −1.70 for S. A line's dipole needn't follow from the mean Born charges, since their principal values run from 1.03 to 2.01 for K, from 0.72 to 3.44 for Cr and from −3.08 to −0.89 for S.", "The remaining notes are on the crystal's structure and ground state.", "Without a U, the gap in r²SCAN of a compound with moments on an open d shell can be several times too narrow."]}, "run_times": {"this_property": ["r²SCAN finite-difference Γ-point phonons with their ground state (64 atoms, 20 k-points, spin-polarised): 2.4 h on 16 vCPUs (Intel Xeon).", "r²SCAN single point with Berry-phase polarisation, 33 runs (64 atoms, 66 k-points, spin-polarised): 1.8 to 10 min each on 16 vCPUs, summing to 3.5 h.", "r²SCAN single point with Berry-phase polarisation, 32 runs (64 atoms, 66 k-points, spin-polarised): 4.0 to 8.8 min each on 32 vCPUs (Intel Xeon), summing to 3.0 h.", "HSE06 single point (64 atoms, 8 k-points, spin-polarised): 4.7 min on 16 vCPUs (Intel Xeon).", "HSE06 DFPT permittivity and Born charges with their ground state, unfinished (64 atoms, 8 k-points, spin-polarised): 13 h on 32 vCPUs (Intel Xeon).", "PBEsol+U single point, 2 runs (64 atoms, spin-polarised): 15 s (10 k-points) and 59 s (42 k-points) on 16 vCPUs (Intel Xeon).", "PBEsol+U single point with band energies, 3 runs (64 atoms, 42 k-points, spin-polarised): from 1.9 min (bands at 30 k-points) to 3.3 min (bands at 50 k-points) on 16 vCPUs (Intel Xeon), summing to 8.3 min.", "PBEsol+U DFPT permittivity and Born charges with their ground state (64 atoms, 20 k-points, further k-points of its own for the field's response, spin-polarised): 13 min on 16 vCPUs (Intel Xeon).", "Together these used 612 vCPU-hours."]}}